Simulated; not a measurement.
{"formula": "FeMo2Se4", "space_group": "P-1", "property": "elastic stiffness", "method": {"name": "r²SCAN, from the stresses under strains of about 1% with the atoms relaxed, at 0 K", "program": "dft", "known_error": "In our tests of r²SCAN on semiconductors and insulators without moments, the bulk modulus was typically 6% from the measured one (167 crystals), and the shear modulus 4%, mostly too high (57). The strained cells have tetrahedra with Blöchl's correction."}, "notes": ["The constants are the independent ones, in Voigt's notation, with x along a and y in the plane of a and b.", "The first three moduli are a polycrystal's, as Hill's means of Reuss's and Voigt's bounds, and they give the sound speeds and the Debye temperature. The hydrostatic bulk modulus is a single crystal's, in the limit of zero pressure. The minimum conductivity is Cahill's estimate of what vibrations alone would carry in the same solid fully disordered, at high temperature, and isn't the crystal's.", "An elastically stable crystal can still have unstable vibrations.", "The remaining notes are on the crystal's structure and ground state.", "r²SCAN puts the magnetic metals Cr, Fe and Co too low in energy beside many of their compounds, so this crystal's energy above the hull may be too high."], "caution": "Some of these results are doubtful; see the notes after them.", "values": {"bulk_modulus_GPa": 50.6, "shear_modulus_GPa": 32.2, "young_modulus_GPa": 79.8, "poisson_ratio": 0.24, "elastically_stable": true, "elastic_constants_GPa": {"C11": 129, "C12": 11.7, "C13": 8.5, "C22": 131, "C23": 8.6, "C33": 139, "C44": 19.4, "C55": 21.1, "C66": 21.4, "C14": 1.9, "C15": 4.2, "C16": -1.8, "C24": -4.9, "C25": 3.0, "C26": -4.1, "C34": -3.0, "C35": -9.6, "C36": 1.3, "C45": 1.3, "C46": -0.7, "C56": -0.6}, "density_g_per_cm3": 6.41, "hydrostatic_bulk_modulus_GPa": 50.4, "bulk_modulus_bounds_GPa": [50.4, 50.8], "shear_modulus_bounds_GPa": [27.4, 37.1], "universal_anisotropy_index": 1.8, "bulk_over_shear_modulus": 1.57, "young_moduli_along_x_y_z_GPa": [126, 127, 133], "linear_compressibilities_along_x_y_z_per_TPa": [6.69, 6.7, 6.43], "longitudinal_sound_speed_km_per_s": 3.82, "transverse_sound_speed_km_per_s": 2.24, "mean_sound_speed_km_per_s": 2.49, "debye_temperature_K": 269, "minimum_lattice_thermal_conductivity_W_per_m_K": 0.61}, "structure": {"cell": {"a": 6.612, "b": 6.618, "c": 6.714, "alpha": 92.64, "beta": 93.74, "gamma": 94.28}, "sites": [["Fe", "2i", 0.0538, 0.4078, 0.2408], ["Mo", "2i", 0.0839, 0.7631, 0.446], ["Mo", "2i", 0.2631, 0.463, 0.5926], ["Se", "2i", 0.1115, 0.3042, 0.8905], ["Se", "2i", 0.2313, 0.1348, 0.3735], ["Se", "2i", 0.2626, 0.7933, 0.7885], ["Se", "2i", 0.3679, 0.6172, 0.2646]], "relaxed_in": "r²SCAN", "starting_structure": "a guess, made by putting other elements into another crystal's structure, and relaxing or resizing it with learned potentials"}, "ground_state": {"method": "r²SCAN", "program": "dft", "energy_above_hull_meV_per_atom": 106, "magnetic_order": "none"}, "notes_on_the_results": {"notes": ["The crystal is so anisotropic that its polycrystal's shear modulus, and what follows from that, is only a rough guide.", "The remaining notes are on the crystal's structure and ground state.", "In r²SCAN, a gap as narrow as this crystal's is often half the real one, or less."]}, "run_times": {"this_property": ["r²SCAN relaxation in a fixed cell for the elastic constants, 12 runs (14 atoms, 9×9×9 k-mesh): from 57 s (8 steps) to 1.8 min (7 steps) on 16 vCPUs, summing to 16 min."]}}